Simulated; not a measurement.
{"formula": "(NH4)4HgBr6", "space_group": "P4/mnc", "property": "refractive index and optical absorption", "method": {"name": "r²SCAN+rVV10 by independent particles, moved to HSE06's gap, without excitons, local fields, phonons or spin–orbit coupling", "program": "dft", "known_error": "In our tests on three crystals of molecules or rare-gas atoms the refractive index was 6 to 9% too high, partly because their relaxed cells are denser than the measured ones."}, "notes": ["If p, d or f levels of Hg form a band edge, spin–orbit coupling mixes them, which can brighten a weak or forbidden transition, though not one that parity forbids.", "The onsets rest on HSE06's gap, which is too narrow in such crystals, and leave out excitons, which lower a real edge and so take back much of that error, or reverse it. In our two tests, that gap lay 0.3 and 0.4 eV above the measured edge of absorption.", "The remaining notes are on the crystal's structure and ground state.", "In a crystal of molecules, the gap in r²SCAN+rVV10 was typically 35 to 45% narrower than by G₀W₀ in our tests."], "values": {"refractive_index_at_long_wavelengths": 1.83, "electronic_permittivity": 3.35, "refractive_index_at_589_nm": 1.88, "refractive_index_at_589_nm_by_polarisation": {"across c": 1.84, "along c": 1.96}, "birefringence_at_long_wavelengths": 0.098, "birefringence_at_589_nm": 0.112, "abbe_number": 21, "onset_of_direct_absorption_at_1_per_μm_eV": 3.55, "onset_above_band_gap_eV": 0.32, "onset_of_direct_absorption_at_10_per_μm_eV": 3.99, "direct_absorption_at_589_nm_per_μm": 0, "efficiency_of_an_ideal_solar_cell_0.5_μm_thick_by_direct_absorption_percent": 1.1}, "structure": {"cell": {"a": 9.006, "c": 8.802}, "sites": [["N", "8g", 0.1443, 0.6443, 0.25], ["H", "16i", 0.0549, 0.6427, 0.1762], ["H", "16i", 0.142, 0.741, 0.3111], ["Hg", "2a", 0, 0, 0], ["Br", "4e", 0, 0, 0.2883], ["Br", "8h", 0.1351, 0.3246, 0]], "relaxed_in": "r²SCAN+rVV10", "starting_structure": "a calculated one from the Materials Project"}, "ground_state": {"method": "r²SCAN+rVV10", "program": "dft", "energy_above_hull_meV_per_atom": 3, "magnetic_order": "none"}, "notes_on_the_results": {"notes": ["Every transition is moved up by 0.73 eV, which makes the least direct gap 3.36 eV, as in HSE06. The band gap in HSE06 is 3.23 eV, and without phonons nothing is absorbed between the two.", "The transition across r²SCAN+rVV10's least direct gap, at Γ, is forbidden or nearly so: its Kane energy 2|p|²/m is under 0.01 eV. The first transition at that point whose mean Kane energy is 1 eV or more lies 0.19 eV higher.", "Up to 10 eV, the mean ε₂, smoothed by 0.1 eV, has peaks of 1.1 at 4.1 eV, 2.0 at 5.6 eV, 4.2 at 7.2 eV and 5.1 at 8.9 eV."]}, "run_times": {"this_property": ["HSE06 single point with band energies (54 atoms, 3×3×3 k-mesh, bands at 5 k-points): 43 s on 32 vCPUs (Intel Xeon).", "r²SCAN+rVV10 single point with independent-particle optics (54 atoms, 36 k-points, 253 bands, k·p interpolation between the k-points): 63 s on 16 vCPUs (Intel Xeon).", "r²SCAN+rVV10 single point with independent-particle optics (54 atoms, 36 k-points, 1 k-point for the optics, 83 empty bands): 43 s on 16 vCPUs (Intel Xeon).", "Together these used 51 vCPU-minutes."]}}